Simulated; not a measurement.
{"formula": "AgSc5Se8", "space_group": "F-43m", "property": "spin–orbit splittings at the band edges", "method": {"name": "r²SCAN with spin–orbit coupling", "program": "dft", "known_error": "In our tests on 11 semiconductors with no atom heavier than tellurium, r²SCAN's split-off energies were typically 5% under the measured ones (in Carrier and Wei, arXiv:cond-mat/0403409), while its gaps are usually too narrow, and its spin splittings have had only one test against measurement (Sakano et al., arXiv:1205.3005)."}, "notes": ["The bands, and so the gap, were made self-consistent with spin–orbit coupling, with no atom moved.", "The remaining notes are on the crystal's structure and ground state.", "r²SCAN+rVV10 puts Cu's and Ag's filled d levels too high, so such a compound's gap is typically 0.6 to 1.1 eV too narrow, and can close."], "structure": {"cell": {"a": 11.191}, "sites": [["Ag", "4a", 0, 0, 0], ["Sc", "4c", 0.25, 0.25, 0.25], ["Sc", "16e", 0.63, 0.63, 0.63], ["Se", "16e", 0.3827, 0.3827, 0.3827], ["Se", "16e", 0.8666, 0.8666, 0.8666]], "relaxed_in": "r²SCAN+rVV10", "starting_structure": "a calculated one from the Alexandria database"}, "values": {"r²SCAN_gap_without_the_coupling_eV": 1.49, "r²SCAN_gap_with_the_coupling_eV": 1.41, "valence_top_at": "Γ", "conduction_bottom_at": "Γ", "valence_split_off_energy_eV": 0.24, "valence_spin_splitting_meV": 0, "conduction_spin_splitting_meV": 0}, "ground_state": {"method": "r²SCAN+rVV10", "program": "dft", "energy_above_hull_meV_per_atom": 58, "magnetic_order": "none"}, "notes_on_the_results": {"notes": ["Without the coupling, the valence edge at Γ is a threefold level. With it, the edge there is fourfold, counting spins, and a twofold level lies 243 meV lower, which is the split-off energy.", "Without the coupling, the conduction edge isn't a threefold level that lies clear of the other bands, so it gets no split-off energy.", "Spins at the valence edge: the band's two branches lie within 1 meV of each other. At Γ the level is fourfold, or nearly, so no one linear coefficient describes it.", "Spins at the conduction edge: the band's two branches lie within 1 meV of each other. At Γ the level is fourfold, or nearly, so no one linear coefficient describes it."]}, "run_times": {"this_property": ["r²SCAN single point, 2 runs (14 atoms): 18 s (5×5×5 k-mesh) and 21 s (3×3×3 k-mesh) on 4 vCPUs (AMD EPYC).", "r²SCAN single point with band energies, 2 runs (14 atoms, 3×3×3 k-mesh): 14 s (bands at 2 k-points) and 38 s (bands at 20 k-points) on 4 vCPUs (AMD EPYC).", "r²SCAN+SOC single point with band energies (14 atoms, 3×3×3 k-mesh, with a search for the band edges over many further k-points): 34 s on 16 vCPUs (AMD EPYC).", "Together these used 15 vCPU-minutes."]}}